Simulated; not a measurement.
{"material": "amorphous Si₄₉Sr₃₀La₁₁Mg₁₀ oxide", "family": "silicate, aluminate and oxynitride glasses", "design": {"Al": 0, "Mg": 10, "Sr": 30, "La": 11, "Y": 0, "Sc": 0, "Ta": 0, "Ti": 0, "nitrogen": 0}, "nominal_atomic_percent": {"Si": 19.25, "Sr": 11.79, "La": 4.32, "Mg": 3.93, "O": 60.71}, "method": "A learned potential (a NEP fitted to r²SCAN) cooled 16 melts of about 400 atoms from 3730 K at 7 K/ps in LAMMPS. Anions were kept from pairing in the melts, and any percentage of N in the name is of the anions. The densities and neighbours are the potential's, at 300 K, over the 16 that stayed amorphous. The mean coordination counts the anions around a cation, which lie within 3.2 Å of La, 2.7 Å of Mg, 2.1 Å of Si and 3.3 Å of Sr. The neighbours are counted in the same way. The rest are means over small cells, which the potential quenched faster. r²SCAN in the DFT code relaxed the atoms without spin, in a cell whose volume the potential had set, and HSE06 was run on the result. A gap lies between a cell's highest filled and lowest empty levels at Γ, so tail and defect states count. The formation energy is from the elements' crystals and O₂ and N₂ molecules, with no correction. The quench is many orders of magnitude faster than any real melt's, and the glass has no hydrogen or pores, so a deposited film may be denser or lighter. This composition may crystallise or unmix when it is really melted.", "check_against_measurements": {"summary": "This method's density was compared with 56 measurements on bulk silicate, aluminate and oxynitride glasses, of which 23 were new after the potential's last refit. It was 4% low on average and 11% low at worst, in the only glass with Ta, and a change between two glasses was off by 3.7% (root mean square). Only one glass had Ti, and every one with nitrogen also had Mg, Sr, Sc, Y or La. The number density is the same quantity over the known mean mass, so it has the same errors. No deposited film was compared, and nor was any gap, formation energy or coordination number.", "properties": {"density": {"bar": "met", "least_change_taken_as_resolved": "8%"}, "number density": {"bar": "met", "least_change_taken_as_resolved": "8%"}}}, "density_g_per_cm3": {"mean": 3.657, "standard_error": 0.009}, "atoms_per_nm3": {"mean": 67.975, "standard_error": 0.127}, "mean_coordination": {"mean": 5.327, "standard_error": 0.013}, "formation_energy_ev_per_atom": {"mean": -3.176, "standard_error": 0.007}, "r2scan_gap_ev": {"mean": 4.382, "standard_error": 0.073}, "hse06_gap_ev": {"mean": 5.474, "standard_error": 0.082}, "each_glass_density_g_per_cm3": [3.666, 3.621, 3.688, 3.732, 3.593, 3.687, 3.638, 3.656, 3.667, 3.672, 3.645, 3.696, 3.661, 3.649, 3.613, 3.621], "neighbours": {"La": {"O": {"number": 7.141, "distance_angstrom": 2.564}}, "Mg": {"O": {"number": 4.591, "distance_angstrom": 2.054}}, "Si": {"O": {"number": 4.001, "distance_angstrom": 1.637}}, "Sr": {"O": {"number": 7.076, "distance_angstrom": 2.677}}}, "small_cells": {"asked": 6, "relaxed": 6, "with_hse06": 6, "whose_relaxation_ended_early": 0, "with_crystalline_order": 0}, "run_times": ["a learned potential's quench at 7 K/ps in LAMMPS, 4 melts to a run, 4 runs (397 to 402 atoms): 4,212 to 4,335 s each on 4 vCPUs (AMD EPYC).", "a learned potential's quench of 6 small cells in LAMMPS (79 atoms): 207 s on 4 vCPUs (AMD EPYC).", "r²SCAN relaxation, 6 runs (79 to 81 atoms): 19 to 100 s each on 16 vCPUs (AMD EPYC, Intel Xeon).", "r²SCAN single point, 6 runs (79 to 81 atoms): 12 to 26 s each on 16 vCPUs (Intel Xeon).", "HSE06 single point, 6 runs (79 to 81 atoms): 27 to 65 s each on 16 vCPUs (Intel Xeon)."]}